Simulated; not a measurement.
{"formula": "CuBr", "space_group": "F-43m", "property": "an insulator's band gap by Slater's half-occupation idea, a semilocal stand-in for GW", "method": {"name": "the DFT-1/2 method, starting from the crystal as relaxed in r²SCAN", "program": "VASP 6.6.1; Quantum ESPRESSO 7.5 for the free atoms' tabulated potentials", "run_in": "PBEsol-1/2", "in_general": "Ferreira, Marques and Teles's method (2008) adds to PBEsol the change in an atom's potential on losing half an electron, cut off to give the widest gap. It is self-consistent, without spin–orbit coupling. Against Tran and Blaha's measured gaps (2017), ours average 0.3 eV too wide for 32 semiconductors (at worst 1.0), and too narrow for five wide-gap oxides (0.5), seven wide-gap halides (1.0), and copper(I) oxide and halides (0.9). Quantum ESPRESSO's atomic code gives that change in the potential, and VASP the levels. Our own scripts trim the change, add it to the PAW data, choose the shells and radii, and find the band edges.", "caveats": ["The compounds of copper(I) that we compared with measurement have much Cu d at the top too. On average the gaps of three halides and an oxide came out 0.9 eV too narrow, and those of six chalcopyrites with S, Se or Te 0.3 eV.", "Its base functional and its rule for d shells were kept here partly because the alternatives overshot measured gaps further, and this crystal may have been among those compared."]}, "notes": ["In plain PBEsol, the valence top's projection on the atoms' orbitals is 74% Cu d and 26% Br p. Half an electron was taken from each of Cu 3d and Br 4p."], "values": {"band_gap_in_PBEsol-1/2_in_eV": 2.33, "excess_of_the_least_direct_gap_over_the_band_gap_in_PBEsol-1/2_in_eV": 0}, "structure": {"cell": {"a": 5.656}, "sites": [["Cu", "4a", 0, 0, 0], ["Br", "4c", 0.25, 0.25, 0.25]], "relaxed_in": "r²SCAN", "starting_structure": "a measured one from the Crystallography Open Database"}, "notes_on_the_results": {"notes": ["Band gap in PBEsol-1/2, by VASP, on the structure that r²SCAN gave: 2.33 eV, direct, at Γ.", "The radii were scanned on a coarser k-mesh, where plain PBEsol gives a gap of 0.35 eV. With Cu 3d's potential cut off at 0.95, 1.11 and 1.30 Å, the gap is 2.24, 2.32 and 2.23 eV, against 0.87 without it, so 1.11 Å was taken. With Br 4p's potential cut off at 1.53, 1.79 and 2.09 Å, the gap is 2.20, 2.32 and 2.20 eV, against 1.46 without it, so 1.79 Å was taken.", "With the correction, the projection is 75% Cu d and 25% Br p at the valence top, and 57% Cu s and 43% Br s at the conduction bottom. Only 39% of the bottom projects on the atoms' orbitals, so much of it lies outside their spheres, which those shares don't show. The compounds of copper(I) that we compared with measurement have much Cu d at the top too. On average the gaps of three halides and an oxide came out 0.9 eV too narrow, and those of six chalcopyrites with S, Se or Te 0.3 eV.", "Band gap in r²SCAN itself, by our DFT code in the ground state: 0.90 eV, direct, at Γ."]}, "run_times": {"this_calculation": ["VASP, PBEsol-1/2 ground state and band-edge search, with the coarser runs that choose the correction (2 atoms, 432 k-points): 74 s on 16 vCPUs (AMD EPYC)."]}}